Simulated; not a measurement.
{"formula": "BaVS3", "space_group": "Cmc2_1", "property": "phonon spectrum", "method": {"name": "harmonic phonons by finite displacements in r²SCAN", "program": "Our DFT code for the forces and phonopy 4.13 for the interpolation, with our own scripts for the force constants and sums", "known_error": "In our tests of r²SCAN, 11 of 136 crystals with a measured structure had an imaginary mode, and in 7 crystals whose lowest mode was at 20i to 73i cm⁻¹, VASP's lay within 9 cm⁻¹ of it."}, "notes": ["The force constants are from frozen waves at 8 distinct wavevectors, on a superlattice that is at least 11 Å across.", "Its magnetic state has less symmetry than its space group, as has any distortion that comes with it, which can split modes, and where it makes two kinds of one named point, the softer is listed.", "The LO–TO splitting is from Born charges and ε∞ found by perturbation theory in our DFT code with PBEsol+U, on the crystal as relaxed in PBEsol+U, with a U of 2.4 eV on V, so the longitudinal modes and the highest frequency are less sure than the rest.", "The optical frequencies at Γ are without the shift of the longitudinal modes.", "The zone's boundary is listed only where a wave doubles the cell.", "The dispersion's lines are in the reciprocal axes of the conventional cell, and run from Γ up to the wave that doubles the primitive cell. A point with * is interpolated, which is least sure for the lowest branches, and can make a real mode imaginary. At ζ = 0 the longitudinal modes have their shift for that direction. A mode with * that lies below the lowest calculated one may be the interpolation's own error. The moments make some equivalent directions unlike. Each line is only one of those, and its indices don't say which.", "A negative frequency is an imaginary one.", "Wavevectors q are in the reciprocal axes of the conventional cell. After ≡ comes the shortest equivalent one.", "The remaining notes are on the crystal's structure and ground state.", "r²SCAN can choose the wrong magnetic order, or give one to a crystal that really has none."], "caution": "Some of these results are doubtful; see the notes after them.", "values": {"has_imaginary_modes": true, "most_imaginary_frequency_cm-1": -27, "most_imaginary_at": "q = (1/2, 1/2, 0)", "highest_frequency_cm-1": 479, "optical_frequencies_at_gamma_cm-1": [47, 48, 60, 69, 73, 86, 86, 100, 129, 132, 148, 179, 191, 196, 209, 219, 233, 255, 273, 294, 311, 318, 349, 375, 377, 450, 471], "highest_longitudinal_frequency_at_gamma_cm-1": 479, "frequencies_at_zone_boundary_cm-1": {"q = (1/2, 1/2, 0)": [-27, 40, 43, 56, 57, 62, 84, 86, 103, 113, 124, 132, 152, 158, 178, 184, 197, 212, 215, 237, 245, 290, 293, 312, 315, 341, 367, 391, 454, 472], "q = (1, 0, 0) ≡ (0, 1, 0)": [-18, 41, 46, 53, 59, 63, 81, 96, 109, 110, 139, 139, 147, 148, 172, 181, 194, 212, 217, 235, 247, 272, 295, 310, 316, 350, 376, 384, 468, 474], "q = (0, 0, 1/2)": [38, 38, 43, 43, 60, 60, 92, 92, 94, 94, 114, 114, 132, 132, 179, 179, 202, 202, 233, 233, 259, 259, 318, 318, 337, 337, 367, 367, 461, 461], "q = (1, 0, 1/2) ≡ (0, 1, 1/2)": [45, 45, 45, 45, 64, 64, 100, 100, 121, 121, 138, 138, 139, 139, 174, 174, 187, 187, 237, 237, 261, 261, 313, 313, 336, 336, 365, 365, 462, 462], "q = (1/2, 1/2, 1/2)": [49, 49, 54, 54, 66, 66, 92, 92, 117, 117, 131, 131, 142, 142, 172, 172, 200, 200, 230, 230, 269, 269, 311, 311, 346, 346, 352, 352, 459, 459]}, "dispersion_cm-1": {"(ζ, 0, 0)": {"ζ = 0": [0, 0, 0, 47, 48, 60, 69, 73, 86, 100, 121, 129, 132, 148, 179, 191, 196, 209, 219, 233, 255, 273, 294, 311, 318, 349, 377, 396, 450, 471], "ζ = 1/2*": [-28, 40, 50, 52, 61, 63, 88, 88, 106, 109, 118, 131, 150, 159, 178, 188, 201, 208, 214, 237, 244, 289, 293, 312, 315, 341, 368, 392, 457, 469], "ζ = 7/12*": [-28, 40, 49, 54, 63, 63, 89, 94, 105, 108, 123, 132, 152, 158, 178, 185, 200, 209, 214, 237, 243, 288, 293, 312, 315, 341, 370, 390, 459, 469], "ζ = 1": [-18, 41, 46, 53, 59, 63, 81, 96, 109, 110, 139, 139, 147, 148, 172, 181, 194, 212, 217, 235, 247, 272, 295, 310, 316, 350, 376, 384, 468, 474]}, "(0, ζ, 0)": {"ζ = 0": [0, 0, 0, 47, 51, 60, 69, 73, 86, 100, 113, 132, 132, 148, 179, 191, 196, 209, 220, 233, 255, 273, 294, 311, 318, 349, 375, 390, 450, 479], "ζ = 1/2*": [-1, 30, 40, 45, 59, 60, 72, 87, 91, 111, 123, 135, 139, 149, 180, 181, 197, 209, 220, 234, 251, 273, 295, 311, 317, 349, 376, 387, 458, 477], "ζ = 1": [-18, 41, 46, 53, 59, 63, 81, 96, 109, 110, 139, 139, 147, 148, 172, 181, 194, 212, 217, 235, 247, 272, 295, 310, 316, 350, 376, 384, 468, 474]}, "(0, 0, ζ)": {"ζ = 0": [0, 0, 0, 48, 59, 60, 69, 76, 86, 86, 105, 129, 132, 148, 179, 191, 196, 209, 219, 233, 255, 273, 311, 317, 318, 351, 375, 377, 459, 471], "ζ = 5/24*": [-9, 21, 37, 53, 58, 65, 78, 85, 87, 93, 104, 128, 130, 133, 166, 194, 201, 216, 219, 239, 247, 272, 314, 317, 318, 354, 367, 376, 458, 468], "ζ = 1/4*": [-7, 25, 40, 54, 57, 65, 81, 85, 87, 101, 104, 128, 128, 128, 163, 195, 202, 214, 222, 241, 245, 272, 316, 317, 319, 355, 364, 376, 458, 467], "ζ = 1/2": [38, 38, 43, 43, 60, 60, 92, 92, 94, 94, 114, 114, 132, 132, 179, 179, 202, 202, 233, 233, 259, 259, 318, 318, 337, 337, 367, 367, 461, 461]}}, "density_of_states": {"bin_width_cm-1": 25, "percent_of_modes": [1, 8, 11, 7, 8, 10, 4, 6, 6, 7, 3, 3, 8, 4, 5, 2, 0, 0, 7, 0], "percent_imaginary": 0.4}, "mean_frequency_cm-1": null, "zero_point_energy_meV_per_atom": null, "vibrational_entropy_J_per_K_mol_atoms": null, "isochoric_heat_capacity_J_per_K_mol_atoms": null}, "measured": ["Measured on BaVS3 (P63/mmc): highest zone-centre phonon 366 cm⁻¹ (single crystal, Raman scattering at room temperature)."], "structure": {"cell": {"a": 6.791, "b": 11.896, "c": 5.778}, "sites": [["Ba", "4a", 0, 0.1653, 0], ["V", "4a", 0, 0.4595, 0.3005], ["S", "4a", 0, 0.3039, 0.4879], ["S", "8b", 0.2332, 0.4354, 1.0026]], "relaxed_in": "r²SCAN", "starting_structure": "a measured one from the Crystallography Open Database"}, "ground_state": {"method": "r²SCAN", "program": "our DFT code", "energy_above_hull_meV_per_atom": 15, "magnetic_order": "antiferromagnetic", "kind_of_order_is_decided_in_this_method": false}, "notes_on_the_results": {"notes": ["There are imaginary modes at 3 of the 8 wavevectors that were calculated. The lowest calculated mode is 27i cm⁻¹ at q = (1/2, 1/2, 0). It has 49% of its kinetic energy on S, 27% on V and 24% on Ba, and moves the atoms mostly along c. So the crystal would distort at 0 K, unless zero-point motion prevents it. Heat can make such a structure stable, which harmonic phonons can't show.", "The sums over the modes don't count as values, since they need every mode to be real. With every imaginary mode, which is 0.4% of all, taken as a real one of the same size, the sums over the zone give a mean frequency of 198 cm⁻¹, a zero-point energy of 36.8 meV per atom, and at 298 K an entropy of 33.5 and a heat capacity of 22.6 J/(K·mol of atoms). The lowest gap in the spectrum runs from 396 to 450 cm⁻¹.", "The forces are those of its calculated antiferromagnetic order at 0 K.", "The remaining notes are on the crystal's structure and ground state.", "Its volume ends 7% larger than in the measured structure from which it began, which is beyond the usual error.", "The magnetic order is undecided, since the lowest states are too close to rank with confidence.", "The gap depends on the order: in r²SCAN and on the same k-points, another state, with a net moment of 1.0 μB per formula unit, has a gap that is 0.05 eV narrower.", "Without a U, the gap in r²SCAN of a compound with moments on an open d shell can be several times too narrow."]}, "run_times": {"this_property": ["Our DFT code, r²SCAN single point, 136 runs (spin-polarised): from 34 s (20 atoms, 128 k-points) to 2.7 min (40 atoms, 64 k-points) on 16 vCPUs (AMD EPYC), summing to 2.7 h.", "Our DFT code, PBEsol+U single point, 6 runs (20 atoms, spin-polarised): from 14 s (18 k-points, light settings) to 23 s (24 k-points) on 4 vCPUs (AMD EPYC), summing to 1.7 min.", "Our DFT code, PBEsol+U single point, 2 runs (20 atoms, spin-polarised): 17 s (100 k-points) and 20 s (128 k-points) on 16 vCPUs (AMD EPYC).", "Our DFT code, PBEsol+U search for the lowest filling of the orbitals, 2 runs (20 atoms, 8 k-points, spin-polarised, light settings): 13 to 17 s each on 4 vCPUs (AMD EPYC).", "Our DFT code, PBEsol+U relaxation, 2 runs (20 atoms, spin-polarised): 19 s (24 k-points, 10 steps) and 19 s (48 k-points, 2 steps) on 16 vCPUs (AMD EPYC).", "Our DFT code, PBEsol+U single point with band energies, 2 runs (20 atoms, 100 k-points, spin-polarised): 23 s (bands at 15 k-points) and 48 s (bands at 83 k-points) on 16 vCPUs (AMD EPYC).", "Our DFT code, PBEsol+U DFPT permittivity and Born charges with their ground state (20 atoms, 100 k-points, 720-point k-mesh for the field's response in a reduced basis, spin-polarised): 15 min on 32 vCPUs (AMD EPYC).", "phonopy, phonon spectrum and thermal properties from given force constants (10 atoms): 2 s on 4 vCPUs (AMD EPYC).", "phonopy, phonon density of states from given force constants (10 atoms): 2 s on 4 vCPUs (AMD EPYC).", "phonopy, phonon dispersion from given force constants (10 atoms): 1 s on 4 vCPUs (AMD EPYC).", "Together these used 52 vCPU-hours."]}}